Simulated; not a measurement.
{"formula": "Cs3Cu2I5", "space_group": "Pnma", "property": "the gap in a hybrid whose share of exact exchange follows the crystal's screening", "method": {"name": "a dielectric-dependent hybrid, starting from the crystal as relaxed in r²SCAN+rVV10", "program": "dft", "run_in": "DD-r²SCANH with spin–orbit coupling", "in_general": "DD-r²SCANH is r²SCAN with a share 1/ε∞ of exact exchange at every range. Elements beyond Ni bring spin–orbit coupling, except beside some lanthanides. Zero-point motion, narrowing wide gaps by up to 1 eV, is omitted. Allowing for both, over 39 solids (Riemelmoser et al., 2026, Nat. Commun. 17, 8323) its mean error was 0.1 eV for gaps under 4.5 eV and 0.4 above. HSE06 rivals it only below 2 eV. The DFT code gives the permittivity and the levels, and our own scripts find the band edges among them.", "caveats": ["This hybrid has no fitted number, but its authors chose r²SCAN as its base by agreement with measured band gaps, and this crystal may have been among those compared."]}, "structure": {"cell": {"a": 10.089, "b": 11.576, "c": 14.145}, "sites": [["Cs", "4c", 0.0887, 0.25, 0.0505], ["Cs", "8d", 0.0521, 0.5107, 0.3224], ["Cu", "4c", 0.2118, 0.25, 0.4548], ["Cu", "4c", 0.2409, 0.25, 0.6268], ["I", "4c", 0.1593, 0.25, 0.7938], ["I", "4c", 0.2957, 0.25, 0.2841], ["I", "4c", 0.4615, 0.25, 0.0116], ["I", "8d", 0.1938, 0.5589, 0.0497]], "relaxed_in": "r²SCAN+rVV10", "starting_structure": "a measured one from the Crystallography Open Database"}, "values": {"band_gap_by_DD-r²SCANH_in_eV": 4.94, "excess_of_the_least_direct_gap_over_the_band_gap_by_DD-r²SCANH_in_eV": 0, "electronic_permittivity_by_r²SCAN": 3.5}, "notes_on_the_results": {"notes": ["The DFT code calculated the crystal as relaxed in r²SCAN+rVV10, with no atom moved, in the dielectric-dependent hybrid DD-r²SCANH, which here is r²SCAN with 28.6% exact exchange at every range.", "That share is the inverse of the electronic permittivity, which by perturbation theory in r²SCAN is 3.50, the mean of the principal values 3.41, 3.50 and 3.59.", "Band gap in DD-r²SCANH, with spin–orbit coupling: 4.94 eV, direct, at Γ. Without the coupling the band gap is 5.13 eV."]}, "run_times": {"this_calculation": ["r²SCAN DFPT permittivity and Born charges with their ground state (40 atoms, 12 k-points, further k-points of its own for the field's response): 1.7 min on 16 vCPUs (AMD EPYC).", "r²SCAN-based global hybrid single point (40 atoms, 4 k-points): 5.5 min on 32 vCPUs (AMD EPYC).", "r²SCAN+SOC single point with band energies (40 atoms, 4 k-points, with a search for the band edges over many further k-points): 74 s on 16 vCPUs (AMD EPYC).", "r²SCAN-based global hybrid+SOC single point (40 atoms, 4 k-points): 52 min on 32 vCPUs (AMD EPYC).", "Together these used 32 vCPU-hours."]}}